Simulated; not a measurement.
{"formula": "Ca2PaPuO8", "space_group": "Cmmm", "property": "orbital make-up of the electronic states", "method": {"name": "r²SCAN, with Löwdin's projections of the states", "program": "our DFT code", "known_error": "In our tests on 61 crystals, our DFT code and VASP agreed within 0.05 eV on a centre and 1 point on a share nine times in ten, but another choice of orbitals often changes a share by 10 to 60% of itself, and typically moves a centre by 0.1 eV, or by 0.3 for an early metal's d and 0.7 for a metal's p."}, "notes": ["Our DFT code projects the states on free atoms' orbitals, made orthogonal by Löwdin's method, and our own script averages over energy, so counts and shares are approximate.", "A shell's centre is the mean energy of the middle 80% of its filled states, over all its element's atoms, and its marks are the means around their 10% and 90% points. Its count includes its share of the bonds, so a formally empty shell has one too.", "What a shell has below the lowest energy that is counted, as in the 2s bands of N, O and F, is left out, so its count can be short.", "Energies are from the valence-band top, and states are counted down to −12 eV. A shell may have gaps between its marks, so its centre is a mean and needn't be a level. Weight in a distant band can pull a mark far out, and the centre too.", "In reality the 5f states of Pa and Pu are much changed by spin–orbit coupling and by correlation, which are left out, so their figures are only a rough guide.", "The shares of the highest filled and the lowest empty state are means over any states that are degenerate with them. Those within 0.3 eV can differ, since a flatter band nearby can outweigh that state.", "The rest of the states lies in shells that aren't named, such as most elements' outer s, or in no orbital, as between the atoms. Most metals' empty p shells aren't projected on, so their neighbours' counts and shares take in part of that weight.", "The empty d shell of Ca is projected on for the shares, and not for the counts.", "The d shells of Ca, Pa and Pu are wide enough to take in part of the neighbours' states, so their weight in the filled states can be too high.", "The remaining notes are on the crystal's structure and ground state.", "Few compounds of Pa have been made, so a missing competing phase is likelier than usual.", "A partly filled 5f shell has several states in r²SCAN, and a calculation can end in one that is up to 0.1 eV per atom above the lowest, with another gap and another ranking of the magnetic orders.", "r²SCAN puts the filled 5f levels of plutonium too high and the empty ones too low, so the real gap may be much wider than r²SCAN's, as it was by 1.5 to 2 eV in our tests of three dioxides.", "With spin–orbit coupling a gap in r²SCAN is usually too narrow, so it needn't be nearer the real one than the gap without.", "r²SCAN can choose the wrong magnetic order, or give one to a crystal that really has none."], "caution": "The crystal's structure or ground state is in some doubt; see the notes after the results.", "values": {"filled_shells": {"Pa 6d": {"electrons_per_atom": 1.6, "centre_eV": -2.95, "lower_mark_eV": -4.0, "upper_mark_eV": -1.7}, "Pa 5f": {"electrons_per_atom": 1.6, "centre_eV": -1.58, "lower_mark_eV": -2.8, "upper_mark_eV": -0.5}, "Pu 6d": {"electrons_per_atom": 1.6, "centre_eV": -3.67, "lower_mark_eV": -4.2, "upper_mark_eV": -2.3}, "Pu 5f": {"electrons_per_atom": 4.7, "centre_eV": -2.14, "lower_mark_eV": -3.4, "upper_mark_eV": -0.8}, "O 2p": {"electrons_per_atom": 4.6, "centre_eV": -2.28, "lower_mark_eV": -3.9, "upper_mark_eV": -0.8}}, "shares_within_0.3_eV_of_the_valence_band_top_percent": {"O 2p": 72, "Pa 5f": 14, "Pu 5f": 3, "Ca 3d": 2, "the rest": 9}, "shares_within_0.3_eV_of_the_conduction_band_bottom_percent": {"Pu 5f": 74, "O 2p": 20, "Pa 5f": 2, "Ca 3d": 1, "Pa 6d": 1, "the rest": 3}, "shares_of_the_highest_filled_state_percent": {"O 2p": 73, "Pa 5f": 13, "Pu 5f": 4, "Ca 3d": 1, "the rest": 9}, "shares_of_the_lowest_empty_state_percent": {"Pu 5f": 79, "O 2p": 13, "Pa 5f": 4, "Ca 3d": 2, "the rest": 2}, "other_spins_edge_below_the_valence_band_top_eV": 0.01, "other_spins_edge_above_the_conduction_band_bottom_eV": 0.1, "top_and_bottom_have_opposite_spins": false}, "structure": {"cell": {"a": 6.939, "b": 7.251, "c": 7.083}, "sites": [["Ca", "4k", 0, 0, 0.2498], ["Pa", "2b", 0.5, 0, 0], ["Pu", "2c", 0.5, 0, 0.5], ["O", "4g", 0.2113, 0, 0], ["O", "4h", 0.2279, 0, 0.5], ["O", "8n", 0, 0.3225, 0.2713]], "relaxed_in": "r²SCAN", "starting_structure": "a calculated one from the Alexandria database"}, "ground_state": {"method": "r²SCAN", "program": "our DFT code", "energy_above_hull_meV_per_atom": 68, "magnetic_order": "ferromagnetic", "kind_of_order_is_decided_in_this_method": false}, "notes_on_the_results": {"notes": ["The remaining notes are on the crystal's structure and ground state.", "The ground state's moments on plutonium are the spins alone, without the orbital moments that spin–orbit coupling brings. The real moments on plutonium, and their order, may be quite different, or they may vanish.", "The magnetic order is undecided, since the lowest states are too close to rank with confidence."]}, "run_times": {"this_property": ["Our DFT code, r²SCAN single point with density of states, 2 runs (12 atoms, 100 k-points, 968-point k-mesh for the density of states, spin-polarised): 48 to 50 s each on 16 vCPUs (Intel Xeon).", "Of these, the runs added for the analysis of the shells (methods run: r²SCAN) used 13 vCPU-minutes.", "Of these, the runs added for the analysis of the band edges (methods run: r²SCAN) used 13 vCPU-minutes.", "A calculation may also rest on runs that weren't added for it."]}}